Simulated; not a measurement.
{"series": "Selective deposition: Ru(EtCp)₂ [bis(ethylcyclopentadienyl)ruthenium], after pyridine, on two surfaces. The first is bare Ru(0001), and the second is each member in turn", "what_changes": "the second surface", "about": "These values are gathered from the members' own records, and the series may have further members that aren't given here. A pair of members is compared in the methods that have both. The methods disagree on it if two put it in opposite orders, each by more than any stated margin, and it's otherwise too close to tell if one is within that margin. Signs are counted likewise. A percentage is null where the mean size is within the margin. Agreement between methods doesn't show that they're right.", "quantities": [{"quantity": "the inhibitor's binding energy on the first clean surface less that on the second, in eV, which is negative where the first binds it more strongly", "methods_and_checks": ["Plane-wave PAW DFT, on periodic slabs. Learned potentials quenched any glass and proposed the poses and paths, and r²SCAN+rVV10 refined the lowest, so it gives the structures, bond lengths and charges. The other functionals' energies are single points on those structures, with hybrids only where the slab has a gap. A lower pose or path may exist, and only a few sorts of first reaction were searched. This method's transition states missed our check against measurements: r²SCAN+rVV10 put 18 of 19, mostly of small molecules on silicon and metals, lower against the gas than experiments do, and was off by 0.38 eV on average (76% of their mean size, or 3.7 decades in a rate at 250 °C), and rev-vdW-DF2 by 0.30 eV (59%). A second check judged r²SCAN+rVV10's mean errors by pass marks that we fixed beforehand. Its measurements are mostly of small molecules, and its desorptions mostly of weakly bound ones, near 200 K. The 55 free-energy barriers to desorption from metals were 22% off, mostly too high, which passes, but is no better than guessing one value for all (rev-vdW-DF2 was 30% off, mostly too low, and misses). Without Au and Ag r²SCAN+rVV10's error is 32%, which would miss. The 31 on bare oxides and graphite were 18% off, which passes (rev-vdW-DF2 was 29% off, and misses). The 20 prefactors of desorption were 1.5 decades off, mostly too high, which only just passes, but is no better than guessing one value for all. The 16 free-energy barriers to a first reaction on metals were 26% off, mostly too low, which misses (rev-vdW-DF2 was 26% off, mostly too low, and misses). The 14 free-energy barriers to a layer's decomposition on metals were 51% off, mostly too high, which misses, and is no better than guessing one value for all (rev-vdW-DF2 was 50% off, and misses). The worst was four times too high, in a perfect layer that left its fragments no free site, and 3 more layers gave no value. The 10 chances that a precursor reacts at a collision were 4.2 decades off, too high in 8, which misses, and is no better than guessing one value for all (rev-vdW-DF2 was 4.0 decades off, too high in 8, and misses). About half of those references are our estimates from the dose that saturates a face, whereas the calculation is for its best site. The 12 chances that H₂ or CH₄ reacts at a collision with a metal were 1.6 decades off, too high in 12, which passes (rev-vdW-DF2 was 1.0 decades off, too high in 10, and passes). The 43 full layers' densities were 27% off, which misses. On metals the outcome was right for 42 of 43 molecules that react on heating, and 18 of 27 that leave whole, which misses. Another 5 of its slowest cases hadn't ended. No rate was checked for a precursor of Mo, Ru or Hf, on a native oxide, or for any precursor on a layer. These are calculated steps on ideal slabs, and no forecast of whether or where a film grows, even where the methods agree. A rule that we built on such steps called 22 of 50 published cases of selective deposition rightly (44%), where always saying “no selectivity” gets 25."], "members": [{"member": "AlN(0001), with NH₂ on three in four of the top Al atoms and NH₃ on the rest", "r²SCAN+rVV10": -2.26, "rev-vdW-DF2": -1.94, "optB88-vdW": -1.54}, {"member": "amorphous Al₂O₃ with 7.2 OH per nm²", "note": "Its binding on Al₂O₃ has these doubts. One of the face's protons moved to, or well towards, another atom under the bound molecule. The binding includes that, and no barrier to it was searched for.", "r²SCAN+rVV10": -1.32, "rev-vdW-DF2": -1.05, "optB88-vdW": -0.66}, {"member": "amorphous HfO₂ with 6.7 OH per nm²", "r²SCAN+rVV10": -1.42, "rev-vdW-DF2": -1.2, "optB88-vdW": -0.73}, {"member": "amorphous Si₃N₄ with 4.3 NH₂ and 4.3 NH per nm²", "r²SCAN+rVV10": -2.11, "rev-vdW-DF2": -1.76, "optB88-vdW": -1.39}, {"member": "amorphous Ta₂O₅ with 4.7 OH per nm²", "r²SCAN+rVV10": -1.34, "rev-vdW-DF2": -1.07, "optB88-vdW": -0.62}, {"member": "amorphous TiO₂ with 4.1 OH per nm²", "r²SCAN+rVV10": -1.4, "rev-vdW-DF2": -1.17, "optB88-vdW": -0.74}, {"member": "hydroxylated monoclinic ZrO₂(-111), with 4.5 bridging OH per nm²", "note": "Its binding on ZrO₂ has these doubts. The face has rearranged under the bound molecule, in that 1 of its Zr–O bonds parted. The binding includes that, and no barrier to it was searched for.", "r²SCAN+rVV10": -1.54, "rev-vdW-DF2": -1.26, "optB88-vdW": -0.89}, {"member": "methylated amorphous SiO₂ (a model of SiOCH), with 2.8 Si–CH₃ and 1.4 OH per nm²", "r²SCAN+rVV10": -1.95, "rev-vdW-DF2": -1.58, "optB88-vdW": -1.16}, {"member": "β-Si₃N₄(0001) with 6.0 OH and 6.0 NH per nm²", "r²SCAN+rVV10": -2.0, "rev-vdW-DF2": -1.62, "optB88-vdW": -1.25}], "agreement": {"margin": 0.05, "all methods": {"on_each_member's_sign": {"agree": 9, "disagree": 0}, "on_each_pair's_order": {"agree": 33, "disagree": 0, "too_close_to_tell": 3}}, "rev-vdW-DF2 against r²SCAN+rVV10": {"on_each_member's_sign": {"agree": 9, "disagree": 0}, "on_each_pair's_order": {"agree": 33, "disagree": 0, "too_close_to_tell": 3}, "mean_difference": 0.299, "mean_absolute_difference_as_percent_of_the_mean_size": 17.5, "mean_absolute_difference_in_changes_between_members_as_percent_of_their_mean_size": 16.3}, "optB88-vdW against r²SCAN+rVV10": {"on_each_member's_sign": {"agree": 9, "disagree": 0}, "on_each_pair's_order": {"agree": 33, "disagree": 0, "too_close_to_tell": 3}, "mean_difference": 0.707, "mean_absolute_difference_as_percent_of_the_mean_size": 41.5, "mean_absolute_difference_in_changes_between_members_as_percent_of_their_mean_size": 12.6}}}]}